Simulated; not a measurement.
{"formula": "Rb2HgMnBr6", "space_group": "C2/m", "property": "electric field gradients and quadrupole couplings", "method": {"name": "r²SCAN+U+rVV10 (U = 1.7 eV on Mn)", "program": "dft", "known_error": "These runs use the DFT code's usual PAW data, as the ground state did."}, "notes": ["The gradients are for atoms at rest. Vzz is the tensor's principal value of largest size. A coupling is the size of eQVzz/h, for the isotope's tabulated quadrupole moment Q (Stone, IAEA, INDC(NDS)-0833, 2021). A site's number counts its element's sites in the structure's order.", "Spin–orbit coupling is left out, which can move the gradients at and beside Hg. In our tests it moved some heavy elements' by next to nothing, and Bi's in Bi₂Se₃ by over half.", "We haven't compared a gradient at Hg with measurement, so the known error doesn't cover it.", "The gradients are those of the magnetic state, whose order, uneven filling of the orbitals or slight distortion can give a site a gradient or an asymmetry that the structure's symmetry forbids. Where it makes a site's atoms differ, the largest is given. An NQR line leaves out the hyperfine field of that order, which would split it.", "The remaining notes are on the crystal's structure and ground state.", "The crystal's structure is within 0.1 Å of space group I4/m.", "In our tests on five chlorides and bromides, the gap in r²SCAN with a U was up to 1.5 eV too narrow.", "r²SCAN+U+rVV10 can choose the wrong magnetic order, or give one to a crystal that really has none."], "values": {"sites": {"Rb": {"Vzz_1e21_V_per_m2": -1.98, "asymmetry": 0.05, "isotope": "87Rb", "quadrupole_coupling_size_MHz": 6.38, "highest_NQR_line_MHz": 3.19}, "Hg": {"Vzz_1e21_V_per_m2": 13.3, "asymmetry": 0.2, "Vzz_axis": "along b (towards a neighbouring Br)", "isotope": "201Hg", "quadrupole_coupling_size_MHz": 124, "highest_NQR_line_MHz": 62.5}, "Mn": {"Vzz_1e21_V_per_m2": 0.3, "asymmetry": 0.35, "isotope": "55Mn", "quadrupole_coupling_size_MHz": 2.4, "highest_NQR_line_MHz": 0.704}, "Br1": {"Vzz_1e21_V_per_m2": 22.7, "asymmetry": 0.0, "isotope": "79Br", "quadrupole_coupling_size_MHz": 170, "highest_NQR_line_MHz": 84.9}, "Br2": {"Vzz_1e21_V_per_m2": 29.6, "asymmetry": 0.07, "isotope": "79Br", "quadrupole_coupling_size_MHz": 221, "highest_NQR_line_MHz": 111}, "Br3": {"Vzz_1e21_V_per_m2": 28.2, "asymmetry": 0.06, "isotope": "79Br", "quadrupole_coupling_size_MHz": 210, "highest_NQR_line_MHz": 105}}}, "structure": {"cell": {"a": 10.512, "b": 11.259, "c": 7.44, "beta": 134.82}, "sites": [["Rb", "4g", 0, 0.25, 0], ["Hg", "2c", 0, 0, 0.5], ["Mn", "2d", 0, 0.5, 0.5], ["Br", "4h", 0, 0.2608, 0.5], ["Br", "4i", 0.1947, 0, 0.3825], ["Br", "4i", 0.3133, 0, 0.0097]], "relaxed_in": "r²SCAN+U+rVV10 (U = 1.7 eV on Mn)", "starting_structure": "a calculated one from the Alexandria database"}, "ground_state": {"method": "r²SCAN+U+rVV10", "program": "dft", "energy_above_hull_meV_per_atom": 30, "magnetic_order": "antiferromagnetic"}, "notes_on_the_results": {"notes": ["The remaining notes are on the crystal's structure and ground state.", "The crystal's relaxation began in space group P-1 with 10 atoms in the primitive cell, and ended within 0.03 Å of the higher symmetry of space group C2/m."]}, "run_times": {"this_property": ["r²SCAN+U+rVV10 single point with electric field gradients (20 atoms, 72 k-points, spin-polarised): 64 s on 16 vCPUs (Intel Xeon)."]}}